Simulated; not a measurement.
{"formula": "Zr2Br3Cl3", "space_group": "P-62m", "property": "electric field gradients and quadrupole couplings", "method": {"name": "r²SCAN+rVV10", "program": "dft", "known_error": "In our tests on 74 crystals, 83 quadrupole couplings of various elements lay typically 10% from the measured ones, and within 25% four times in five, though small ones can be far off."}, "notes": ["The gradients are for atoms at rest. Vzz is the tensor's principal value of largest size. A coupling is the size of eQVzz/h, for the isotope's tabulated quadrupole moment Q (Stone, IAEA, INDC(NDS)-0833, 2021)."], "caution": "The crystal's structure or ground state is in some doubt; see the notes after the results.", "values": {"sites": {"Zr": {"Vzz_1e21_V_per_m2": -13.1, "asymmetry": 0.0, "isotope": "91Zr", "quadrupole_coupling_size_MHz": 55.9, "highest_NQR_line_MHz": 16.8}, "Br": {"Vzz_1e21_V_per_m2": -11.0, "asymmetry": 0.53, "isotope": "79Br", "quadrupole_coupling_size_MHz": 82.4, "highest_NQR_line_MHz": 43.1}, "Cl": {"Vzz_1e21_V_per_m2": -3.74, "asymmetry": 0.46, "Vzz_axis": "at right angles to c", "isotope": "35Cl", "quadrupole_coupling_size_MHz": 7.38, "highest_NQR_line_MHz": 3.82}}}, "structure": {"cell": {"a": 6.585, "c": 6.156}, "sites": [["Zr", "2e", 0, 0, 0.2638], ["Br", "3f", 0.3295, 0, 0], ["Cl", "3g", 0.6851, 0, 0.5]], "relaxed_in": "r²SCAN+rVV10", "starting_structure": "a calculated one from the Open Quantum Materials Database"}, "ground_state": {"method": "r²SCAN+rVV10", "program": "dft", "energy_above_hull_meV_per_atom": 11, "magnetic_order": "none"}, "notes_on_the_results": {"notes": ["By Löwdin's projections, Cl's p orbital along the axis of Vzz holds 1.84 electrons, and the two across it 1.76 each on average. These counts move charge from anions to cations, so they compare only between sites with like neighbours, and to about 0.03 electron. In our tests an imbalance of under 0.2 electron followed the gradient poorly.", "The remaining notes are on the crystal's structure and ground state.", "In r²SCAN+rVV10, a gap as narrow as this crystal's is often half the real one, or less."]}, "run_times": {"this_property": ["r²SCAN+rVV10 single point with electric field gradients (8 atoms, 8×8×8 k-mesh): 30 s on 4 vCPUs (Intel Xeon).", "r²SCAN+rVV10 single point (8 atoms, 8×8×8 k-mesh): 43 s on 4 vCPUs (Intel Xeon).", "Together these used 4.9 vCPU-minutes."]}}